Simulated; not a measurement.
{"material": "amorphous Hf₀.₅Si₀.₅O₁.₂₂N₀.₅₂ on 4H-SiC", "family": "amorphous insulators on GaN and silicon carbide", "design": {"channel": "4H-SiC", "host": "Si", "guest": "Hf", "share": 0.5, "nitrogen": 0.3}, "what": "one cell of amorphous Hf₀.₅Si₀.₅O₁.₂₂N₀.₅₂", "formula": "Hf21N22O51Si21", "method": "Quenched from the melt with the learned potential PET-MAD, which also gave the vibrations, and relaxed with its cell in r²SCAN (our DFT code). The gap with vibrations is from one snapshot, so its difference from the gap at rest is noisy. A gap is at Γ. It passes over one filled level for every 20 anions, and up to as many empty ones that are spread over fewer than ten atoms. The optical permittivity is from r²SCAN in VASP.", "check_against_measurements": {"summary": "Barriers for holes were compared with 18 photoemission values from three groups, mostly of simple oxides on GaN. A change of insulator within one group's values was 0.63 eV off, against 1.03 eV for predicting no change, but among the metal oxides alone it was hardly better than predicting no change. Barriers for electrons failed the same check (1.6 eV off, no better than no change), and oxynitrides, the interface's own dipole and the other properties are unchecked.", "properties": {"barrier for holes": {"bar": "missed, with an error in a change of 0.63 eV, where 0.5 was allowed and predicting no change gives 1.03", "least_change_taken_as_resolved": "0.65 eV"}}, "failed": {"barrier for electrons": "an error in a change of 1.63 eV, against a bar of 0.50 and 1.60 for predicting no change"}}, "known_limit": "Against 12 measured cases on GaN and SiC, ten of this method's conduction edges were within about 0.8 eV, as often high as low. MgO's was about 3 eV too low, and that of an oxide of Al and Ti 1.5 eV too high. So a change in the barrier for electrons between insulators was no better than predicting none.", "caveats": ["By our own rule, a cell is partly crystallised if its cations' strongest Bragg peak is over half a perfect crystal's. Glassy ones have 0.15 to 0.4 of it, and some lie between.", "The hybrid's gaps of these glasses can miss those of real films by about 2 eV either way. Silica's is 9.9 eV against a measured 8.9 (Afanas'ev and Stesmans, 2000), and MgO's barriers on GaN are 2.3 eV for holes and 0.1 for electrons, against a measured 1.2 and 2.8 (Supardan and colleagues, 2019)."], "quench_ps": 13.8, "partly_crystallised": false, "density_g_cm3": 6.289, "optical_permittivity_zz": 3.884, "gap_ev": {"r2scan": 3.521, "hse06": 4.45, "dielectric_dependent_pbe0": 5.272, "dielectric_dependent_pbe0_with_vibrations": 5.053}, "cations": {"Hf": {"anions_around": 6.048, "median_bond_angstrom": 2.124}, "Si": {"anions_around": 4.0, "median_bond_angstrom": 1.655}}, "largest_force_left_ev_angstrom": 0.046, "structure_from_learned_potential": {"lattice_angstrom": [[11.321, 0.0, 0.0], [0.0, 11.321, 0.0], [0.0, 0.0, 11.321]], "sites_fractional": [["N", 0.9329, 0.8542, 0.6458], ["O", 0.4529, 0.2727, 0.685], ["O", 0.1305, 0.9405, 0.5986], ["N", 0.399, 0.6136, 0.542], ["Hf", 0.4483, 0.0382, 0.973], ["Hf", 0.3099, 0.6061, 0.7056], ["Hf", 0.7563, 0.4954, 0.5332], ["Si", 0.7913, 0.1778, 0.1834], ["N", 0.3787, 0.1646, 0.3849], ["O", 0.0027, 0.1004, 0.7157], ["O", 0.6515, 0.2554, 0.8438], ["Si", 0.3912, 0.9035, 0.2475], ["O", 0.3081, 0.1574, 0.8016], ["O", 0.4667, 0.6515, 0.7709], ["Hf", 0.7355, 0.0274, 0.5368], ["Si", 0.511, 0.6757, 0.1183], ["Hf", 0.3316, 0.3186, 0.876], ["O", 0.0683, 0.2945, 0.8226], ["O", 0.8497, 0.2311, 0.3024], ["Hf", 0.6338, 0.3386, 0.0159], ["O", 0.8552, 0.0639, 0.1356], ["Hf", 0.7134, 0.0677, 0.8471], ["O", 0.8256, 0.5558, 0.1601], ["Hf", 0.0838, 0.4738, 0.8219], ["O", 0.4129, 0.878, 0.882], ["N", 0.1238, 0.2741, 0.3942], ["Hf", 0.1631, 0.6987, 0.2596], ["O", 0.7033, 0.4686, 0.3699], ["O", 0.4966, 0.4101, 0.854], ["O", 0.8675, 0.6229, 0.5717], ["N", 0.4516, 0.0284, 0.1705], ["O", 0.7786, 0.2804, 0.0847], ["O", 0.1155, 0.5934, 0.6862], ["Hf", 0.7763, 0.7555, 0.6528], ["O", 0.3168, 0.639, 0.3194], ["N", 0.8144, 0.7452, 0.3096], ["N", 0.678, 0.8998, 0.7567], ["O", 0.6503, 0.9035, 0.256], ["O", 0.7452, 0.1319, 0.6772], ["Si", 0.3579, 0.1591, 0.6648], ["Si", 0.1928, 0.333, 0.098], ["Si", 0.5669, 0.3323, 0.7473], ["O", 0.2479, 0.6287, 0.8834], ["Si", 0.6852, 0.8041, 0.3572], ["N", 0.7435, 0.8579, 0.4871], ["O", 0.8921, 0.4584, 0.7646], ["O", 0.643, 0.6292, 0.5851], ["N", 0.2303, 0.4372, 0.995], ["Si", 0.5253, 0.6927, 0.5268], ["O", 0.2475, 0.1929, 0.5791], ["Si", 0.1875, 0.3959, 0.3276], ["Hf", 0.4341, 0.2262, 0.2205], ["Si", 0.2328, 0.1733, 0.4357], ["O", 0.5933, 0.5973, 0.2043], ["N", 0.6683, 0.3937, 0.6619], ["O", 0.2639, 0.4464, 0.4402], ["O", 0.4364, 0.9295, 0.383], ["O", 0.6027, 0.7223, 0.0128], ["Si", 0.2912, 0.5744, 0.012], ["Hf", 0.5718, 0.5869, 0.8902], ["O", 0.0515, 0.3248, 0.1096], ["Si", 0.5905, 0.4785, 0.2833], ["O", 0.0042, 0.6809, 0.1695], ["Si", 0.1435, 0.9778, 0.2718], ["O", 0.1643, 0.0514, 0.3956], ["O", 0.8439, 0.9576, 0.9143], ["N", 0.0092, 0.9132, 0.2539], ["O", 0.4755, 0.4715, 0.3659], ["Si", 0.0047, 0.1659, 0.8464], ["O", 0.512, 0.8169, 0.5893], ["N", 0.2465, 0.8742, 0.2487], ["N", 0.9733, 0.5425, 0.949], ["Si", 0.6064, 0.0034, 0.1625], ["Hf", 0.2356, 0.8112, 0.9155], ["O", 0.6009, 0.0851, 0.4473], ["O", 0.2344, 0.6848, 0.0859], ["Hf", 0.4929, 0.9152, 0.727], ["O", 0.0755, 0.7453, 0.4384], ["N", 0.6255, 0.9844, 0.0135], ["O", 0.6514, 0.1358, 0.2077], ["O", 0.0777, 0.844, 0.9622], ["Hf", 0.9318, 0.8526, 0.4026], ["Hf", 0.0912, 0.7651, 0.6165], ["Si", 0.8606, 0.6938, 0.1796], ["Hf", 0.7287, 0.822, 0.9304], ["Hf", 0.9571, 0.2192, 0.4337], ["Hf", 0.9581, 0.9427, 0.0573], ["N", 0.2818, 0.327, 0.2188], ["N", 0.7672, 0.6716, 0.8281], ["N", 0.0475, 0.0825, 0.9584], ["Si", 0.3626, 0.5456, 0.4151], ["Hf", 0.8138, 0.3001, 0.7175], ["O", 0.5668, 0.3641, 0.1928], ["N", 0.1135, 0.5065, 0.2608], ["Si", 0.1734, 0.089, 0.0288], ["N", 0.9198, 0.0474, 0.496], ["N", 0.7135, 0.4751, 0.9387], ["O", 0.2399, 0.7815, 0.7303], ["O", 0.5317, 0.0708, 0.8194], ["N", 0.4397, 0.5771, 0.0293], ["Hf", 0.9869, 0.4929, 0.1265], ["O", 0.8752, 0.3299, 0.5486], ["O", 0.4536, 0.7914, 0.1763], ["O", 0.2695, 0.989, 0.9923], ["O", 0.2382, 0.2188, 0.0129], ["Si", 0.0, 0.992, 0.6215], ["O", 0.8355, 0.7925, 0.0741], ["O", 0.2694, 0.4349, 0.7596], ["Si", 0.459, 0.0522, 0.4564], ["Si", 0.8371, 0.5416, 0.8789], ["O", 0.5728, 0.72, 0.3917], ["O", 0.8627, 0.1965, 0.8615], ["O", 0.1511, 0.0818, 0.1694], ["O", 0.4672, 0.2298, 0.0174], ["N", 0.4267, 0.0416, 0.605]]}, "structure_after_r2scan": {"lattice_angstrom": [[11.312, -0.106, 0.11], [-0.106, 11.312, 0.124], [0.11, 0.124, 11.274]], "sites_fractional": [["N", 0.9378, 0.8472, 0.6437], ["O", 0.4518, 0.271, 0.6889], ["O", 0.1318, 0.9492, 0.6071], ["N", 0.3981, 0.6163, 0.5393], ["Hf", 0.4469, 0.0392, 0.9705], ["Hf", 0.3131, 0.6131, 0.7062], ["Hf", 0.7563, 0.493, 0.5249], ["Si", 0.7916, 0.1787, 0.1846], ["N", 0.3806, 0.1606, 0.3854], ["O", 0.9982, 0.0968, 0.7234], ["O", 0.649, 0.2561, 0.8447], ["Si", 0.3904, 0.9008, 0.2473], ["O", 0.3054, 0.1551, 0.8048], ["O", 0.4721, 0.663, 0.7694], ["Hf", 0.7238, 0.014, 0.5574], ["Si", 0.5089, 0.6765, 0.1168], ["Hf", 0.3293, 0.3204, 0.871], ["O", 0.07, 0.2956, 0.8224], ["O", 0.8486, 0.2233, 0.3063], ["Hf", 0.639, 0.3334, 0.0188], ["O", 0.8477, 0.0633, 0.1336], ["Hf", 0.7134, 0.0695, 0.8456], ["O", 0.8243, 0.5537, 0.1611], ["Hf", 0.0844, 0.4765, 0.8221], ["O", 0.4126, 0.875, 0.8915], ["N", 0.1229, 0.2661, 0.3972], ["Hf", 0.1621, 0.695, 0.2625], ["O", 0.7024, 0.464, 0.3637], ["O", 0.4949, 0.4142, 0.8492], ["O", 0.8682, 0.6196, 0.5661], ["N", 0.4515, 0.0265, 0.1691], ["O", 0.7863, 0.2882, 0.09], ["O", 0.1203, 0.6013, 0.6867], ["Hf", 0.7793, 0.7471, 0.6466], ["O", 0.3162, 0.6352, 0.3171], ["N", 0.8166, 0.7466, 0.3073], ["N", 0.6823, 0.9067, 0.7422], ["O", 0.6539, 0.9078, 0.2536], ["O", 0.7489, 0.1413, 0.6754], ["Si", 0.3565, 0.1547, 0.6672], ["Si", 0.1911, 0.333, 0.0997], ["Si", 0.5665, 0.3332, 0.7479], ["O", 0.2476, 0.6308, 0.8826], ["Si", 0.6888, 0.8068, 0.3541], ["N", 0.749, 0.8541, 0.4841], ["O", 0.8966, 0.4624, 0.7666], ["O", 0.6425, 0.6264, 0.5776], ["N", 0.2278, 0.4386, 0.9937], ["Si", 0.5271, 0.6948, 0.5226], ["O", 0.2487, 0.1902, 0.5806], ["Si", 0.1865, 0.3918, 0.3299], ["Hf", 0.4308, 0.2246, 0.2174], ["Si", 0.2332, 0.1676, 0.4377], ["O", 0.5911, 0.5977, 0.2019], ["N", 0.6698, 0.3958, 0.6608], ["O", 0.262, 0.4423, 0.4419], ["O", 0.4306, 0.925, 0.3841], ["O", 0.6025, 0.7237, 0.0092], ["Si", 0.2896, 0.5755, 0.0114], ["Hf", 0.5722, 0.5875, 0.8881], ["O", 0.0497, 0.3239, 0.1147], ["Si", 0.5886, 0.4772, 0.2812], ["O", 0.0048, 0.6791, 0.1715], ["Si", 0.1462, 0.9773, 0.2712], ["O", 0.1681, 0.0434, 0.3977], ["O", 0.8448, 0.9596, 0.911], ["N", 0.008, 0.9201, 0.2515], ["O", 0.4754, 0.4703, 0.3691], ["Si", 0.0021, 0.1676, 0.8502], ["O", 0.5189, 0.8193, 0.5848], ["N", 0.245, 0.8712, 0.2457], ["N", 0.9737, 0.5443, 0.9508], ["Si", 0.6064, 0.0056, 0.1592], ["Hf", 0.2331, 0.8124, 0.9205], ["O", 0.6006, 0.0719, 0.4545], ["O", 0.2328, 0.6859, 0.0841], ["Hf", 0.4883, 0.9061, 0.7287], ["O", 0.0805, 0.7526, 0.4363], ["N", 0.6264, 0.989, 0.0095], ["O", 0.6478, 0.1406, 0.2026], ["O", 0.0746, 0.8466, 0.9626], ["Hf", 0.9328, 0.8553, 0.4038], ["Hf", 0.1006, 0.7721, 0.6149], ["Si", 0.8612, 0.6916, 0.1792], ["Hf", 0.7325, 0.8214, 0.9261], ["Hf", 0.953, 0.2161, 0.4389], ["Hf", 0.954, 0.9437, 0.0585], ["N", 0.2807, 0.3267, 0.219], ["N", 0.7667, 0.6716, 0.8267], ["N", 0.0454, 0.0869, 0.9656], ["Si", 0.3618, 0.5435, 0.4157], ["Hf", 0.8147, 0.3056, 0.7184], ["O", 0.5638, 0.3643, 0.1919], ["N", 0.1112, 0.503, 0.2642], ["Si", 0.174, 0.0914, 0.0297], ["N", 0.9159, 0.0448, 0.5054], ["N", 0.7121, 0.4739, 0.9372], ["O", 0.2505, 0.7889, 0.7292], ["O", 0.531, 0.0648, 0.8142], ["N", 0.4374, 0.5797, 0.0281], ["Hf", 0.9848, 0.4907, 0.1291], ["O", 0.8764, 0.336, 0.547], ["O", 0.4548, 0.7911, 0.1764], ["O", 0.2661, 0.9913, 0.9905], ["O", 0.2369, 0.2228, 0.0113], ["Si", 0.9975, 0.9915, 0.6269], ["O", 0.8352, 0.7882, 0.0696], ["O", 0.2698, 0.4397, 0.7571], ["Si", 0.4562, 0.0459, 0.4582], ["Si", 0.8388, 0.5431, 0.88], ["O", 0.573, 0.7234, 0.3862], ["O", 0.8606, 0.2003, 0.8649], ["O", 0.1641, 0.0861, 0.1727], ["O", 0.4669, 0.2296, 0.0167], ["N", 0.4214, 0.0358, 0.6087]]}, "run_times": ["r²SCAN and HSE06 on the channel's crystal in our DFT code (8 atoms): 8 s on 16 vCPUs (Intel Xeon).", "melt, quench and vibrations of the glass with PET-MAD, 6 runs (115 atoms): 854 to 1,051 s each on 4 vCPUs (Intel Xeon).", "r²SCAN relaxation of the glass in our DFT code, 6 runs (115 atoms): 236 to 653 s each on 16 vCPUs (AMD EPYC, Intel Xeon).", "levels of the glass in our DFT code, once with HSE06 and twice with dielectric-dependent PBE0, 6 runs (115 atoms): 371 to 862 s each on 16 vCPUs (AMD EPYC, Intel Xeon).", "melt and quench of the insulator on the channel with PET-MAD, 10 runs (288 atoms): 654 to 2,501 s each on 16 vCPUs (AMD EPYC, Intel Xeon).", "r²SCAN relaxation of the stack in our DFT code, 10 runs (384 atoms): 278 to 781 s each on 16 vCPUs (AMD EPYC, Intel Xeon)."]}